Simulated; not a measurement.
{"formula": "ScAl3C3", "space_group": "P6_3/mmc", "property": "relaxed structure and formation energy", "method": {"name": "r²SCAN", "program": "dft", "known_error": "On alloys and other crystals with few anions or none in our tests, it missed measured formation enthalpies by 0.05 eV per atom and volumes by 1.5% on average. Its competing phases and elements may have used any of our builds. Put on one zero, their energies agreed within 0.13 meV per atom in nine of ten, but about one magnetic run in fifty ended in another state."}, "notes": ["A learned potential took the relaxation's first steps, and DFT finished it. No distortion of lower symmetry was looked for, except any that an order of spins or orbitals brings, so the crystal may be unstable against one.", "The hull is built from a list of measured and predicted phases of these elements, in the same method. Most of those were relaxed by a learned potential and then loosely by DFT, which in a few left the potential's cell as it was.", "In our tests the cohesive energies of 22 transition metals missed by 0.4 eV per atom on average, and a compound carries its elements' errors in proportion.", "A label such as Al1 counts that element's sites, in the structure's order.", "The formation energy is relative to hcp Sc (ferromagnetic in r²SCAN, unlike the real metal; the moments lower that metal by about 40 meV per Sc atom), fcc Al and graphite.", "In an intermetallic compound, boride, carbide or silicide of a transition metal, the gap in r²SCAN can be too wide as well as too narrow."], "caution": "Some of these results are doubtful; see the notes after them.", "values": {"formation_energy_eV_per_atom": -0.491, "energy_above_hull_meV_per_atom": 0, "cohesive_energy_eV_per_atom": 5.87, "band_gap_eV": 0.29, "gap_is_direct": false, "least_direct_gap_eV": 1.72, "density_g_per_cm3": 3.32, "volume_Å3_per_atom": 11.58, "magnetic_order": "none", "dimensions_of_bonding": 3, "is_polar": false, "nearest_neighbours_Å": {"Al–C": 1.93, "Sc–C": 2.42}, "neighbours": {"Sc": "6 C at 2.42 Å, 6 Al at 2.90 Å and 6 Sc at 3.35 Å [ScC₆ octahedron]", "Al1": "5 C (3 at 1.93 and 2 at 2.73 Å) [AlC₃ trigonal plane]", "Al2": "4 C (1 at 2.01 and 3 at 2.06 Å), 3 Al at 2.79 Å and 3 Sc at 2.90 Å [AlC₄ tetrahedron]", "C1": "5 Al (3 at 1.93 and 2 at 2.01 Å)", "C2": "4 Al (3 at 2.06 and 1 at 2.73 Å) and 3 Sc at 2.42 Å"}, "lowest_mixture_of_other_formulas": [{"formula": "Al4C3", "space_group": "R-3m", "share_of_atoms": 0.5, "formation_energy_eV_per_atom": -0.22, "structure_is_from": "the Materials Project"}, {"formula": "Sc2Al2C3", "space_group": "R-3m", "share_of_atoms": 0.5, "formation_energy_eV_per_atom": -0.597, "structure_is_from": "our own calculations"}], "energy_above_that_mixture_meV_per_atom": -83}, "measured": ["Measured at an unlisted temperature: a = 3.355 Å and c = 16.776 Å (Soviet Physics, Crystallography 31, 467, 1986; COD 1541065). The relaxed volume is 0.9% smaller. In the measured cell, the relaxed fractional coordinates put every atom within 0.02 Å of its measured place.", "Measured: volume 11.68 Å³/atom (diffraction)."], "structure": {"cell": {"a": 3.346, "c": 16.722}, "sites": [["Sc", "2a", 0, 0, 0], ["Al", "2c", "1/3", "2/3", 0.25], ["Al", "4f", "1/3", "2/3", 0.6295], ["C", "2d", "1/3", "2/3", 0.75], ["C", "4f", "1/3", "2/3", 0.0869]], "relaxed_in": "r²SCAN", "before_relaxation": {"source": "a measured one from the Crystallography Open Database", "space_group": "P6_3/mmc", "cell": {"a": 3.355, "c": 16.776}, "sites": [["Sc", "2a", 0, 0, 0], ["Al", "2c", "1/3", "2/3", 0.25], ["Al", "4f", "1/3", "2/3", 0.6293], ["C", "2d", "1/3", "2/3", 0.75], ["C", "4f", "1/3", "2/3", 0.0876]]}}, "notes_on_the_results": {"notes": ["With a gap as narrow as this crystal's, r²SCAN can put the wrong valley lowest, as it does in Ge.", "Through its 6 C, Sc shares edges with 6 Sc and 6 Al, and corners with 12 Al. Through its 5 C, Al1 shares edges with 6 Al, and corners with 6 Sc and 6 Al (Al–C–Al 120°). Through its 4 C, Al2 shares edges with 3 Sc and 3 Al, and corners with 3 Sc and 7 Al (Al–C–Al 109 to 180°).", "Another structure of this formula, one from the Materials Project in space group P6_3mc, is level with the crystal, and has nearly the same volume.", "The relaxed crystal is itself among the listed phases, one from the Materials Project, and the Materials Project or the COD lists a sample in its space group.", "No moments survive from a start with parallel spins.", "The band gap is indirect, from Γ to M. The least direct gap lies at M."]}, "run_times": {"relaxation_and_ground_state": ["r²SCAN single point, 5 runs (14 atoms): from 4 s (128 k-points, light settings) to 11 s (98 k-points, spin-polarised) on 4 vCPUs (AMD EPYC), summing to 35 s.", "r²SCAN relaxation (14 atoms, 162 k-points, 6 steps): 10 s on 4 vCPUs (AMD EPYC).", "r²SCAN single point with band energies (14 atoms, 162 k-points, bands at 97 k-points): 6 s on 16 vCPUs (AMD EPYC).", "r²SCAN single point with band energies (14 atoms, 162 k-points, bands at 8 k-points): 7 s on 4 vCPUs (AMD EPYC).", "Together these used 5.1 vCPU-minutes."]}}